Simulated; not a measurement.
{"formula": "FeP", "space_group": "Pnma", "property": "orbital make-up of the electronic states", "method": {"name": "r²SCAN, with Löwdin's projections of the states", "program": "our DFT code", "known_error": "In our tests on 61 crystals, our DFT code and VASP agreed within 0.05 eV on a centre and 1 point on a share nine times in ten, but another choice of orbitals often changes a share by 10 to 60% of itself, and typically moves a centre by 0.1 eV, or by 0.3 for an early metal's d and 0.7 for a metal's p."}, "notes": ["Our DFT code projects the states on free atoms' orbitals, made orthogonal by Löwdin's method, and our own script averages over energy, so counts and shares are approximate.", "A shell's centre is the mean energy of the middle 80% of its filled states, over all its element's atoms, and its marks are the means around their 10% and 90% points. Its count includes its share of the bonds, so a formally empty shell has one too.", "Energies are from the Fermi level, and states are counted down to −12 eV, or −17 for P 3p. A shell may have gaps between its marks, so its centre is a mean and needn't be a level. Weight in a distant band can pull a mark far out, and the centre too.", "Densities of states are of both spins, and are converged to about 5%, except beside narrow peaks and in dips. Those at the Fermi level are averaged over about 0.1 eV, so beside a steep edge they take in its tail.", "The rest of the states lies in shells that aren't named, such as most elements' outer s, or in no orbital, as between the atoms. Most metals' empty p shells aren't projected on, so their neighbours' counts and shares take in part of that weight.", "The remaining notes are on the crystal's structure and ground state.", "r²SCAN can give a metal moments that are too large, or that the real one lacks, and can choose the wrong order."], "structure": {"cell": {"a": 5.164, "b": 3.058, "c": 5.743}, "sites": [["Fe", "4c", 0.0002, 0.25, 0.2022], ["P", "4c", 0.1924, 0.25, 0.5682]], "relaxed_in": "r²SCAN", "starting_structure": "a calculated one from the Materials Project"}, "values": {"filled_shells": {"Fe 3d": {"electrons_per_atom": 7.0, "centre_eV": -2.27, "lower_mark_eV": -5.1, "upper_mark_eV": -0.5}, "P 3p": {"electrons_per_atom": 3.5, "centre_eV": -5.05, "lower_mark_eV": -8.6, "upper_mark_eV": -2.4}}, "states_at_the_fermi_level_per_eV_per_atom": 0.1, "mean_states_per_eV_per_atom_in_ranges_from_the_fermi_level": {"−1.5 to 0 eV": 0.98, "−0.3 to 0 eV": 0.34, "0 to 0.3 eV": 0.045, "0 to 1.5 eV": 0.39}, "shares_at_the_fermi_level_percent": {"Fe 3d": 81, "P 3p": 13, "the rest": 7}, "states_at_the_fermi_level_per_eV_per_atom_of_its_element": {"Fe 3d": 0.16, "P 3p": 0.025}}, "ground_state": {"method": "r²SCAN", "program": "our DFT code", "energy_above_hull_meV_per_atom": 0, "magnetic_order": "antiferromagnetic"}, "notes_on_the_results": {"notes": ["Within 1.5 eV of the Fermi level the density of states, per eV and atom and averaged over about 0.1 eV, is highest (1.59) at −0.55 eV. It stays above half of that from −0.93 to −0.28 eV. Within 1.5 eV of the Fermi level it is lowest (0.039) at +0.15 eV."]}, "run_times": {"this_property": ["Our DFT code, r²SCAN single point with density of states (8 atoms, 504 k-points, 3,276-point k-mesh for the density of states, spin-polarised): 72 s on 16 vCPUs (AMD EPYC)."]}}